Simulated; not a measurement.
{"formula": "PdSO4", "space_group": "C2/c", "property": "electronic permittivity and Born charges", "method": {"name": "HSE06 perturbation theory, with the ions held, on the structure from r²SCAN", "program": "dft", "known_error": "In our tests of HSE06 on 19 crystals without moments, the electronic permittivity was typically 2% from the measured one, and at worst 35% too low."}, "notes": ["The indices and the reflectance, at normal incidence, hold well below the gap and above the vibrations, and the polarisability is by Clausius and Mossotti's relation. A single permittivity is a mean over directions, and the single index and the reflectance follow from the mean electronic permittivity. The principal indices are listed lowest first, and the birefringence is their spread.", "Tensors have x along a and y in the plane of a and b, and a Born tensor is that of the atom at its site's listed position, with a row for each direction of the field. An element's sites are numbered in the structure's order.", "The structure's stability wasn't tested in HSE06.", "The remaining notes are on the crystal's structure and ground state.", "In our tests on compounds of Rh, Ir, Pd, Pt or Au with oxygen or a halogen, the gap in r²SCAN was typically 30 to 50% narrower than HSE06's, which may itself be too wide."], "caution": "Some of these results are doubtful; see the notes after them.", "structure": {"cell": {"a": 7.476, "b": 6.01, "c": 7.693, "beta": 99.64}, "sites": [["Pd", "4c", 0.25, 0.25, 0], ["S", "4e", 0, 0.078, 0.25], ["O", "8f", 0.0135, 0.2176, 0.0933], ["O", "8f", 0.1681, 0.0578, 0.7856]], "relaxed_in": "r²SCAN", "starting_structure": "a calculated one from the Materials Project"}, "values": {"electronic_permittivity": 3.17, "refractive_index": 1.78, "principal_refractive_indices": [1.713, 1.747, 1.879], "birefringence": 0.166, "reflectance_below_the_gap": 0.079, "electronic_polarisability_Å3_per_formula_unit": 8.54, "electronic_permittivity_tensor": [[3.23, 0, -0.23], [0, 2.94, 0], [-0.23, 0, 3.35]], "born_charges_e": [{"site": "Pd", "mean": 2.05, "tensor": [[2.3, 0.78, -0.14], [1.09, 1.57, 0.54], [-0.52, 0.62, 2.27]]}, {"site": "S", "mean": 4.3, "tensor": [[4.26, 0, -1.96], [0, 4.15, 0], [1.51, 0, 4.49]]}, {"site": "O1", "mean": -1.62, "tensor": [[-1.66, -0.55, 1.23], [-0.41, -1.29, 0.85], [0.46, 0.75, -1.92]]}, {"site": "O2", "mean": -1.55, "tensor": [[-1.62, -0.75, -0.18], [-0.9, -1.57, -0.62], [-0.96, -0.82, -1.46]]}]}, "ground_state": {"method": "r²SCAN", "program": "dft", "energy_above_hull_meV_per_atom": 9, "magnetic_order": "none"}, "notes_on_the_results": {"notes": ["Where the gap without exact exchange is narrow or closed, as it is here, HSE06's electronic permittivity can be far off.", "The remaining notes are on the crystal's structure and ground state.", "The crystal lies 9 meV per atom above another structure of this formula, one from OQMD in space group P4_2/m."]}, "run_times": {"this_property": ["HSE06 single point (12 atoms, 48 k-points): 2.1 min on 16 vCPUs (AMD EPYC).", "HSE06 DFPT permittivity and Born charges with their ground state (12 atoms, 48 k-points): 35 min on 16 vCPUs (AMD EPYC).", "Together these used 10 vCPU-hours."]}}